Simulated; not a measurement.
{"formula": "BaCdOTe", "space_group": "P6_3mc", "property": "Bader charges", "method": {"name": "r²SCAN+rVV10, with Bader's analysis of the density", "program": "our DFT code", "known_error": "In our tests on over 100 crystals, our DFT code's and VASP's mean charges of an element differed by 0.01 e in the median, and by about 0.3 e at most, in perchlorates, where our DFT code's match a calculation with all the electrons."}, "notes": ["A Bader charge is not an oxidation state: in a salt it's usually smaller, and in an alloy it also counts how the atoms share the space.", "Our own script averages the atoms' charges, and gives any maximum of the density on a bond between two like atoms of a non-metal or metalloid to those atoms.", "The values leave out spin–orbit coupling.", "The remaining notes are on the crystal's structure and ground state.", "The gap of an oxide of Zn, Cd, In or tetravalent Sn in r²SCAN+rVV10 is often half the real one.", "With spin–orbit coupling a gap in r²SCAN+rVV10 is usually too narrow, so it needn't be nearer the real one than the gap without."], "structure": {"cell": {"a": 4.436, "c": 13.067}, "sites": [["Ba", "2b", "1/3", "2/3", 0], ["Cd", "2a", 0, 0, 0.2062], ["O", "2a", 0, 0, 0.0438], ["Te", "2b", "1/3", "2/3", 0.2957]], "relaxed_in": "r²SCAN+rVV10", "starting_structure": "a calculated one from the Alexandria database"}, "values": {"mean_charges_e": {"Ba": 1.51, "Cd": 0.71, "O": -1.35, "Te": -0.86}, "mean_basin_volumes_Å3": {"Ba": 27.9, "Cd": 22.1, "O": 19.2, "Te": 42.2}}, "ground_state": {"method": "r²SCAN+rVV10", "program": "our DFT code", "energy_above_hull_meV_per_atom": 0, "magnetic_order": "none"}, "run_times": {"this_property": ["Our DFT code, r²SCAN+rVV10 single point with Bader charges (8 atoms, 243 k-points): 25 s on 4 vCPUs (Intel Xeon)."]}}